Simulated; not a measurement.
{"formula": "CuAuO2", "space_group": "C2/m", "property": "magnetic ordering temperature, exchange couplings and magnons", "method": {"name": "r²SCAN linear response, with a classical Monte Carlo", "program": "The DFT code and UppASD 6.0.2"}, "notes": ["These values belong to the calculated collinear order, which may well not be the real one, and another order would have others.", "The spins are turned slightly, with all the electrons free to relax, and the energy is mapped on E = −Σ J e·e over pairs of unit vectors, so a positive J favours parallel spins.", "The model leaves out anisotropy, which can hold a collinear order against a small gain.", "The Curie–Weiss temperature is much rougher than an ordering temperature, and can have the wrong sign where couplings compete.", "A coupling's neighbours are the number of such pairs that an atom of its first site has, on average.", "The values leave out spin–orbit coupling.", "The remaining notes are on the crystal's structure and ground state.", "r²SCAN binds monovalent Cu in oxides too weakly against divalent Cu and the metal, by about 0.1 eV for each Cu atom in our test against measurement. So it makes Cu₂O unstable against CuO and Cu, though the real one is stable.", "Without a U, r²SCAN can turn an insulating oxide or halide with moments into a metal.", "r²SCAN can give a metal moments that are too large, or that the real one lacks, and can choose the wrong order."], "caution": "Some of these results are doubtful; see the notes after them.", "structure": {"cell": {"a": 6.045, "b": 2.787, "c": 6.08, "beta": 97.59}, "sites": [["Cu", "2a", 0, 0, 0], ["Au", "2d", 0, 0.5, 0.5], ["O", "4i", 0.4102, 0, 0.1716]], "relaxed_in": "r²SCAN", "starting_structure": "a calculated one from the Materials Project"}, "values": {"curie_temperature_K": null, "mean_field_temperature_K": null, "curie_weiss_temperature_K": 65, "model_keeps_the_order": false, "magnon_bandwidth_meV": null, "mean_spins_with_what_they_induce_μB": {"Cu": 0.31}, "chief_couplings": [{"pair": "Cu–Cu", "distance_Å": 2.79, "neighbours": 2, "J_meV": 5.26}, {"pair": "Cu–Cu", "distance_Å": 3.33, "neighbours": 4, "J_meV": 0.17}, {"pair": "Cu–Cu", "distance_Å": 5.16, "neighbours": 4, "J_meV": -0.17}, {"pair": "Cu–Cu", "distance_Å": 5.57, "neighbours": 2, "J_meV": 1.05}, {"pair": "Cu–Cu", "distance_Å": 6.08, "neighbours": 2, "J_meV": 0.34}, {"pair": "Cu–Cu", "distance_Å": 8.25, "neighbours": 4, "J_meV": 0.51}, {"pair": "Cu–Cu", "distance_Å": 11.15, "neighbours": 2, "J_meV": 0.44}]}, "ground_state": {"method": "r²SCAN", "program": "dft", "energy_above_hull_meV_per_atom": 24, "magnetic_order": "ferromagnetic", "kind_of_order_is_decided_in_this_method": false}, "notes_on_the_results": {"notes": ["No d or f shell in it has a moment of over 0.25 μB, so the model takes the atoms with the largest moments for its spins. Such moments needn't act as rigid spins, so its temperatures may be far off.", "An oxide or a halide without a gap is often a false metal, whose couplings can be far from the real crystal's.", "In this calculation it is a metal.", "All of one atom's couplings add up to: Cu +16.9 meV. The model fades them out between 12 and 24 Å, and each sum is of the faded ones, though the chief couplings are given whole.", "Cooled in UppASD, the model ends in a spiral with a period of about 9.0 Å, 0.42 meV per spin below this order. That gain is 4.7% of the cooled state's energy. In that state the Cu–Cu pairs at 3.33 Å that are parallel in this order have a mean cosine of −0.50, and the Cu–Cu pairs at 5.16 Å that are parallel in this order have a mean cosine of −0.50.", "In a classical Monte Carlo (UppASD) the cooled state orders at 45 K, against 69 K in mean field. Since that state isn't the collinear order that was calculated, neither of its temperatures is given as a value. Couplings from small turns may not hold so far from the calculated order, so they suggest only that turning some spins would lower it. Moments this small change their size as they turn, which the model leaves out, so the temperatures may be wrong by a factor of two or more.", "The response is on a k-mesh of 1,920 points, with a smearing of 0.1 eV.", "A metal's distant couplings converge slowly. In our test on 142 metals of up to 16 atoms, by the force theorem, a k-mesh 1.5 times as fine, with the couplings faded out by 36 Å, changed the mean-field temperature by a median 1%. It changed those stiffnesses and magnon speeds that we would give as values by a median 3%, and one in ten by over 14%, and it reversed the order's stability against small turns in 9 of the metals.", "The remaining notes are on the crystal's structure and ground state.", "The crystal lies 24 meV per atom above another structure of this formula, one built by analogy with a form of AgCuO₂, in space group P6_3/mmc.", "The magnetic order is undecided, since the lowest states are too close to rank with confidence."]}, "run_times": {"this_property": ["r²SCAN single point (4 atoms, 300 k-points, spin-polarised, light settings): 8 s on 4 vCPUs (AMD EPYC).", "r²SCAN single point with exchange couplings (4 atoms, 1,920 k-points, spin-polarised): 12 min on 4 vCPUs (Intel Xeon).", "UppASD, classical Heisenberg Monte Carlo temperature scan with the model's ground state (1 spin and 559 couplings per cell, supercells of some thousands of spins): 8.8 min on 2 vCPUs (AMD EPYC).", "Together these used 65 vCPU-minutes."]}}